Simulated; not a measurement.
{"formula": "Y5Al", "space_group": "P4/mmm", "property": "surface energy and work function", "of": {"face": "(0 0 1)", "terminations": ["Y, with Y at 2.49 Å and Y at 4.97 Å beneath it as cut", "Y, with Al at 1.79 Å beneath it as cut"]}, "method": {"name": "r²SCAN on a slab", "program": "dft", "known_error": "In our r²SCAN tests on four faces of Fe and Ni, work functions were 0.25 to 1.0 eV too low, and Fe's mean surface energy matched measurement; other magnets' are untested."}, "notes": ["The slab was started in the crystal's magnetic order, and no other was tried at the face.", "The surface stress is rough: in our test on one face of a metal, it went from 0.8 to 1.9 N/m with the mesh and the thickness.", "The moments are sizes, for each element's outermost atoms, however deep those lie. Each is within a sphere whose radius is about 0.4 of its atom's shortest bond, so a change in that bond at the face changes the value by that alone.", "The cut breaks 29.4 Y–Y (3.54 Å) bonds per nm², for the two new faces together.", "The slab's two sides differ, so its energy and stress are their means, and any pair of numbers is in the order of the terminations.", "The slab is bare and stoichiometric. A learned potential (PET-OMat) chose its cut and starting positions, from which r²SCAN relaxed it, with its middle held. A reconstruction may have been missed, and no other thickness was tried.", "The remaining notes are on the crystal's structure and ground state.", "r²SCAN can give a metal moments that are too large, or that the real one lacks, and can choose the wrong order."], "structure": {"cell": {"a": 3.691, "c": 13.343}, "sites": [["Y", "1a", 0, 0, 0], ["Y", "2g", 0, 0, 0.3657], ["Y", "2h", 0.5, 0.5, 0.1863], ["Al", "1d", 0.5, 0.5, 0.5]], "relaxed_in": "r²SCAN", "starting_structure": "a calculated one from the Alexandria database", "slab": {"atoms": 12, "thickness_A": 26.7, "surface_cell": {"a": 3.69, "b": 3.69, "gamma": 90.0}}}, "values": {"mean_surface_energy_J_per_m2": 0.94, "work_function_eV": [2.87, 3.25], "mean_tensile_surface_stress_averaged_over_directions_N_per_m": 1.1, "outer_atoms_move_out_from_slab_middle_A": [{"Y": -0.28}, {"Y": -0.09}], "moment_within_spheres_of_topmost_atoms_μB": [{"Y": 0.49}, {"Y": 0.1}], "their_moment_within_spheres_in_the_crystal_μB": [{"Y": 0.13}, {"Y": 0.27}]}, "ground_state": {"method": "r²SCAN", "program": "dft", "energy_above_hull_meV_per_atom": 49, "magnetic_order": "antiferromagnetic"}, "run_times": {"this_property": ["The learned potential PET-OMat, first guess at the structure, which DFT may not use (12 atoms): 10 s on 4 vCPUs (AMD EPYC).", "The learned potential PET-OMat, screening and relaxations of candidate slabs, 4 runs: from 34 s (at most 144 atoms, 1 face) to 4.3 min (at most 96 atoms, 13 faces) on 16 vCPUs, summing to 7.3 min.", "r²SCAN relaxation in a fixed cell, 9 runs (spin-polarised, cell with vacuum): from 47 s (12 atoms, 100 k-points, 4 steps) to 18 min (36 atoms, 20 k-points, 5 steps) on 16 vCPUs, summing to 64 min.", "r²SCAN single point, 10 runs (spin-polarised): from 27 s (12 atoms, 675 k-points) to 9.1 min (48 atoms, 30 k-points, cell with vacuum) on 16 vCPUs, summing to 46 min.", "Together these used 31 vCPU-hours.", "These runs were for 7 cuts of its faces together."]}}